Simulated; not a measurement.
{"material": "amorphous SiO₂/largely crystalline HfO₂ with an oxide layer of 75% Nb and 25% Sn", "family": "dipole layers between amorphous silica and largely crystalline hafnia", "design": {"dopant": "Nb", "codopant": "Sn", "share": 25}, "added_cations_1e14_per_cm2": {"Nb": 5.44, "Sn": 1.81}, "method": "Learned potentials made this structure. NEP89 quenched the two films, and PET-MAD relaxed them, and then, with every mass set to 25 u, melted the middle of the stack at 5000 K, held it at 3200 K for 4.5 ps, cooled it to 1400 K in 9 ps and then to 100 K, and relaxed it. r²SCAN at 500 eV (PAW, Γ point, dipole correction) then relaxed it for up to 12 steps, towards 0.12 eV/Å. Atoms tagged 0 stayed where the potentials put them, and those tagged 2 moved as one body. The undoped stacks' and crystalline oxides' values were calculated beforehand in the DFT code, with the same PAW files. A threshold shift is the vacuum step of a blank, which is the same stack with a layer of HfO₂, less this stack's.", "check_against_measurements": "This method missed its check: for six elements, differences between mean shifts were 0.32 V off, where 0.25 was allowed and predicting no change gives 0.44. That supports a large change's direction, and not its size. The other quantities are unchecked. No measured shift was compared for Nb. No measured shift was compared for Sn.", "limits": "There is no silicon channel, gate metal or fixed charge, and the layer was put at the interface by hand. The potentials have no explicit long-range electrostatics. PET-MAD's energies favour large dipoles more than r²SCAN's do, so it probably exaggerates differences between layers. The slab's free faces can set its gap. The melt's height is fixed by an assumed volume for each oxide, which the added thickness mostly repeats.", "note": "This is one small glass. Its step scatters from glass to glass by 0.6 to 1.2 V, depending on the layer, so only the mean of many is a prediction. A state's shares are as the DFT code divides it among the atoms, and another division would give other shares.", "zero_of_the_shifts": "The blank only adds HfO₂ to HfO₂, which should shift nothing, yet its vacuum step lies 0.26 ± 0.05 V from that of the stack with no layer, for an unknown cause. So the zero of these shifts is unsure by about that much, and those from the blank were mostly more negative than the measured ones. This layer's mean shift is negative from the blank and positive from the stack with no layer, so the calculation doesn't show which way it moves a threshold.", "threshold_shift_of_all_cells_V": {"mean": -0.261, "standard_error": 0.077, "cells": 123, "mean_from_the_stack_with_no_layer": 0.012}, "r2SCAN": {"vacuum_step_hafnia_less_silica_eV": -1.567, "slab_gap_eV": 3.222, "highest_filled_state_shares": {"O": 0.94, "Si": 0.0, "Hf": 0.04, "Nb": 0.01, "Sn": 0.0}, "lowest_empty_state_shares": {"O": 0.43, "Si": 0.01, "Hf": 0.02, "Nb": 0.32, "Sn": 0.21}, "threshold_shift_V": -0.339, "largest_force_left_eV_per_angstrom": 0.071, "dopants": {"Nb": {"effective_coordination_number": 4.34, "oxygen_bond_angstrom": 1.904, "share_of_its_oxygens_on_Si": 0.23, "share_of_its_oxygens_on_Hf": 0.62}, "Sn": {"effective_coordination_number": 5.01, "oxygen_bond_angstrom": 2.021, "share_of_its_oxygens_on_Si": 0.6, "share_of_its_oxygens_on_Hf": 0.2}}, "Si_O_Si_bridges": 42, "oxygens_on_one_Si": 12, "O_O_bonds": 0}, "structure_from_the_learned_potentials": {"cell_angstrom": [10.5, 10.5, 30.0], "elements": "O O O O O Si O Si O O O O Si O Si O Si O Si O O O O Si O Si Si Si O Si O O O Si O Si Si O Si Si O O Si O O Si O Si O O O O O O O Si Si O O O O Si O O O O O O Si O O Si O Hf O O O O Hf Hf O O Hf O O Hf O O Hf O Hf O O O O O Hf O Hf O O O O O O O Hf O O O Hf Hf Hf O O Hf O Hf Hf O O O Hf Hf Hf O O O O O O Hf Hf Hf O O Hf O O O O O O Hf Nb O O O Nb Nb O O Nb Nb O O O O Nb O Sn Sn O O O O O O O O O", "tags": "000101110101011001100000000101101110000000101101110011000101111110111101122221211211221121212222121122221221211221121212221111222112111211111212111111111111111111111111111", "positions_angstrom": [[1.98, 3.914, 8.082], [7.871, 2.614, 8.199], [5.545, 5.747, 6.704], [5.006, 7.983, 10.383], [4.013, 0.08, 6.123], [2.696, 1.677, 11.186], [3.917, 5.555, 10.49], [0.504, 5.198, 11.801], [9.98, 6.447, 5.322], [10.298, 3.743, 12.333], [4.756, 4.007, 8.471], [5.244, 1.114, 13.763], [0.583, 4.335, 8.811], [7.082, 9.57, 10.049], [2.587, 8.392, 13.172], [0.914, 9.46, 9.061], [7.845, 2.907, 6.584], [2.424, 2.116, 12.734], [1.938, 0.121, 9.632], [8.814, 4.104, 6.063], [8.344, 1.584, 5.749], [6.611, 7.559, 8.381], [1.002, 4.284, 5.668], [5.262, 9.753, 6.74], [1.362, 9.98, 6.547], [8.335, 0.04, 6.271], [10.143, 5.045, 6.162], [6.849, 1.322, 13.484], [5.351, 8.254, 6.116], [6.779, 6.499, 13.276], [7.564, 1.226, 14.937], [2.798, 0.661, 8.375], [10.152, 6.506, 11.959], [8.141, 10.306, 11.041], [3.134, 0.112, 10.812], [9.176, 7.733, 5.96], [5.084, 4.227, 6.902], [10.095, 8.07, 7.257], [2.203, 3.553, 6.494], [0.196, 9.522, 7.612], [6.27, 3.27, 6.334], [4.989, 9.603, 8.326], [4.7, 10.18, 14.31], [9.394, 0.018, 7.526], [8.699, 1.109, 10.24], [4.494, 4.1, 10.06], [2.123, 1.965, 6.188], [4.302, 6.898, 11.32], [7.106, 2.783, 12.873], [5.846, 3.969, 10.906], [6.756, 10.362, 6.611], [8.835, 9.25, 5.342], [2.908, 7.545, 11.816], [3.617, 9.627, 13.283], [10.26, 2.956, 8.984], [2.582, 0.539, 6.776], [6.294, 7.138, 6.833], [1.086, 8.958, 13.178], [7.734, 7.048, 6.152], [5.324, 6.639, 12.574], [8.337, 3.672, 10.6], [7.211, 3.902, 11.731], [7.502, 5.243, 12.584], [1.726, 5.066, 12.932], [1.256, 1.42, 10.406], [10.331, 5.324, 7.764], [3.56, 2.862, 10.536], [0.916, 4.979, 10.257], [8.795, 2.541, 9.525], [10.387, 6.974, 14.717], [3.7, 4.014, 6.085], [5.939, 8.714, 9.319], [8.785, 2.208, 21.04], [1.78, 7.292, 23.151], [5.278, 0.608, 24.678], [0.03, 0.922, 22.852], [5.276, 3.416, 24.616], [8.604, 7.518, 17.025], [8.781, 2.041, 23.146], [9.876, 0.615, 15.892], [1.7, 2.491, 20.962], [1.778, 0.609, 24.673], [3.634, 3.328, 20.448], [5.669, 1.216, 17.367], [5.281, 8.669, 24.624], [5.281, 7.293, 23.155], [3.141, 10.131, 18.346], [0.545, 9.524, 16.528], [3.531, 9.957, 24.25], [1.795, 7.521, 20.996], [0.031, 9.959, 24.248], [1.995, 10.059, 20.601], [3.529, 0.923, 22.858], [8.78, 5.856, 24.676], [5.275, 5.855, 24.678], [7.034, 8.701, 22.673], [0.348, 3.479, 17.171], [0.029, 6.175, 22.856], [7.324, 2.29, 16.724], [0.371, 5.441, 19.994], [1.778, 5.855, 24.671], [3.529, 6.176, 22.856], [1.776, 3.416, 24.611], [7.029, 6.176, 22.863], [5.317, 2.305, 21.069], [3.523, 3.445, 22.661], [0.027, 4.705, 24.24], [3.266, 2.231, 18.917], [0.029, 8.696, 22.67], [8.891, 7.616, 20.825], [10.382, 3.638, 20.634], [3.526, 4.706, 24.242], [5.278, 2.041, 23.149], [10.444, 10.326, 19.319], [1.919, 4.48, 17.918], [7.031, 9.959, 24.254], [3.137, 7.548, 18.819], [1.778, 2.041, 23.142], [1.755, 0.98, 18.991], [1.783, 8.667, 24.619], [8.778, 3.417, 24.614], [0.024, 3.447, 22.657], [9.077, 6.231, 19.047], [3.538, 8.723, 20.336], [8.783, 0.914, 19.294], [7.803, 10.085, 20.242], [7.028, 3.45, 22.663], [7.03, 0.926, 22.864], [8.781, 8.668, 24.628], [6.216, 8.801, 16.906], [10.451, 2.493, 19.004], [7.028, 4.706, 24.247], [7.005, 3.345, 20.521], [0.275, 8.748, 20.537], [5.17, 7.548, 21.102], [8.784, 0.61, 24.675], [6.871, 8.36, 20.414], [3.01, 5.188, 20.178], [0.952, 1.456, 17.006], [0.194, 7.586, 18.708], [0.051, 1.466, 14.124], [3.538, 8.699, 22.668], [5.346, 9.403, 19.414], [8.781, 7.295, 23.156], [5.878, 5.406, 17.985], [6.04, 9.244, 14.374], [8.466, 0.498, 17.345], [7.355, 0.271, 12.381], [1.97, 6.068, 18.918], [4.864, 10.117, 17.561], [9.364, 9.378, 11.481], [1.212, 3.97, 15.214], [0.943, 2.927, 13.554], [7.273, 8.303, 15.44], [2.92, 7.379, 14.414], [7.015, 6.761, 18.972], [1.416, 6.626, 16.724], [6.626, 4.178, 16.791], [10.395, 7.847, 16.534], [4.397, 5.888, 17.271], [9.78, 8.167, 12.984], [1.659, 5.96, 14.813], [8.496, 4.727, 20.366], [9.256, 2.667, 16.2], [7.518, 2.484, 18.793], [5.482, 4.363, 19.544], [7.818, 7.754, 13.225], [4.093, 10.162, 15.799], [9.587, 4.974, 17.649], [6.631, 6.55, 14.938], [9.021, 9.191, 15.033]]}, "structure_after_r2SCAN": {"cell_angstrom": [10.5, 10.5, 30.0], "elements": "O O O O O Si O Si O O O O Si O Si O Si O Si O O O O Si O Si Si Si O Si O O O Si O Si Si O Si Si O O Si O O Si O Si O O O O O O O Si Si O O O O Si O O O O O O Si O O Si O Hf O O O O Hf Hf O O Hf O O Hf O O Hf O Hf O O O O O Hf O Hf O O O O O O O Hf O O O Hf Hf Hf O O Hf O Hf Hf O O O Hf Hf Hf O O O O O O Hf Hf Hf O O Hf O O O O O O Hf Nb O O O Nb Nb O O Nb Nb O O O O Nb O Sn Sn O O O O O O O O O", "tags": "000101110101011001100000000101101110000000101101110011000101111110111101122221211211221121212222121122221221211221121212221111222112111211111212111111111111111111111111111", "positions_angstrom": [[1.98, 3.914, 8.082], [7.871, 2.614, 8.199], [5.545, 5.747, 6.704], [4.984, 7.987, 10.392], [4.013, 0.08, 6.123], [2.634, 1.675, 11.194], [3.906, 5.541, 10.42], [0.433, 5.152, 11.774], [9.98, 6.447, 5.322], [10.246, 3.669, 12.231], [4.756, 4.007, 8.471], [5.131, 1.024, 13.632], [0.583, 4.335, 8.811], [7.076, 9.573, 9.986], [2.474, 8.281, 13.114], [0.914, 9.46, 9.061], [7.845, 2.907, 6.584], [2.344, 2.09, 12.746], [1.93, 0.124, 9.628], [8.814, 4.104, 6.063], [8.344, 1.584, 5.749], [6.611, 7.559, 8.381], [1.002, 4.284, 5.668], [5.262, 9.753, 6.74], [1.362, 9.98, 6.547], [8.335, 0.04, 6.271], [10.143, 5.045, 6.162], [6.747, 1.218, 13.41], [5.351, 8.254, 6.116], [6.661, 6.41, 13.248], [7.404, 1.056, 14.879], [2.798, 0.661, 8.375], [10.018, 6.421, 11.913], [8.126, 10.277, 10.994], [3.121, 0.133, 10.806], [9.176, 7.733, 5.96], [5.084, 4.227, 6.902], [10.095, 8.07, 7.257], [2.203, 3.553, 6.494], [0.196, 9.522, 7.612], [6.27, 3.27, 6.334], [4.989, 9.603, 8.326], [4.568, 10.102, 14.2], [9.394, 0.018, 7.526], [8.712, 1.09, 10.234], [4.445, 4.064, 10.046], [2.123, 1.965, 6.188], [4.241, 6.873, 11.271], [7.07, 2.69, 12.86], [5.761, 3.849, 10.929], [6.756, 10.362, 6.611], [8.835, 9.25, 5.342], [2.815, 7.459, 11.749], [3.503, 9.514, 13.181], [10.26, 2.956, 8.984], [2.582, 0.539, 6.776], [6.294, 7.138, 6.833], [0.974, 8.838, 13.133], [7.734, 7.048, 6.152], [5.22, 6.571, 12.542], [8.269, 3.637, 10.586], [7.141, 3.817, 11.722], [7.398, 5.154, 12.589], [1.608, 5.023, 12.94], [1.206, 1.396, 10.403], [10.331, 5.324, 7.764], [3.449, 2.881, 10.522], [0.917, 4.982, 10.248], [8.793, 2.527, 9.52], [10.246, 6.893, 14.664], [3.7, 4.014, 6.085], [5.92, 8.701, 9.313], [8.474, 2.102, 20.932], [1.464, 7.18, 23.037], [4.962, 0.497, 24.565], [-0.286, 0.81, 22.739], [4.96, 3.304, 24.503], [8.364, 7.452, 16.951], [8.465, 1.93, 23.032], [9.659, 0.549, 15.802], [1.394, 2.381, 20.853], [1.462, 0.497, 24.56], [3.324, 3.224, 20.334], [5.441, 1.094, 17.3], [4.965, 8.557, 24.511], [4.965, 7.181, 23.042], [2.867, 10.036, 18.23], [0.329, 9.468, 16.532], [3.215, 9.846, 24.137], [1.492, 7.415, 20.88], [-0.285, 9.848, 24.135], [1.708, 9.944, 20.494], [3.213, 0.812, 22.745], [8.464, 5.745, 24.562], [4.959, 5.744, 24.565], [6.718, 8.589, 22.56], [0.07, 3.411, 17.086], [-0.287, 6.064, 22.743], [7.081, 2.189, 16.63], [0.062, 5.344, 19.912], [1.462, 5.744, 24.558], [3.213, 6.064, 22.742], [1.46, 3.304, 24.498], [6.713, 6.065, 22.75], [5.007, 2.201, 20.951], [3.207, 3.334, 22.548], [-0.289, 4.593, 24.127], [2.953, 2.152, 18.791], [-0.287, 8.584, 22.557], [8.588, 7.505, 20.724], [10.067, 3.536, 20.524], [3.21, 4.594, 24.129], [4.962, 1.93, 23.036], [10.153, 10.245, 19.26], [1.634, 4.412, 17.838], [6.715, 9.847, 24.141], [2.866, 7.44, 18.722], [1.462, 1.929, 23.029], [1.474, 0.869, 18.881], [1.467, 8.555, 24.506], [8.462, 3.306, 24.501], [-0.292, 3.335, 22.544], [8.778, 6.137, 18.953], [3.255, 8.621, 20.235], [8.49, 0.81, 19.209], [7.498, 9.961, 20.116], [6.712, 3.338, 22.55], [6.714, 0.815, 22.751], [8.465, 8.556, 24.514], [5.978, 8.721, 16.82], [10.149, 2.404, 18.896], [6.712, 4.595, 24.134], [6.689, 3.246, 20.398], [-0.026, 8.65, 20.437], [4.862, 7.429, 20.99], [8.468, 0.498, 24.562], [6.564, 8.235, 20.3], [2.734, 5.093, 20.091], [0.706, 1.402, 16.907], [-0.1, 7.503, 18.627], [-0.124, 1.413, 14.04], [3.222, 8.588, 22.555], [5.054, 9.281, 19.314], [8.465, 7.183, 23.042], [5.58, 5.298, 17.833], [5.895, 9.159, 14.292], [8.253, 0.423, 17.254], [7.299, 0.189, 12.322], [1.677, 5.988, 18.852], [4.598, 10.014, 17.452], [9.308, 9.305, 11.447], [1.004, 3.91, 15.17], [0.812, 2.861, 13.519], [7.095, 8.217, 15.398], [2.799, 7.282, 14.37], [6.716, 6.647, 18.855], [1.199, 6.584, 16.682], [6.292, 4.035, 16.654], [10.165, 7.802, 16.468], [4.108, 5.788, 17.107], [9.659, 8.075, 12.941], [1.522, 5.894, 14.814], [8.186, 4.617, 20.249], [8.999, 2.597, 16.096], [7.246, 2.398, 18.682], [5.187, 4.259, 19.399], [7.695, 7.665, 13.214], [3.903, 10.122, 15.665], [9.28, 4.89, 17.554], [6.473, 6.461, 14.904], [8.882, 9.08, 14.985]]}, "run_times": ["melt and quench of 2 cells with the learned potential PET-MAD, 64 runs (171 atoms): 3,361 to 6,929 s each on 4 vCPUs (AMD EPYC, Intel Xeon).", "r²SCAN relaxation, 128 runs (171 atoms): 155 to 892 s each on 16 vCPUs (AMD EPYC, Intel Xeon).", "HSE06 single point, 4 runs (171 atoms): 633 to 824 s each on 16 vCPUs (AMD EPYC, Intel Xeon)."]}